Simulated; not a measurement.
{"material": "amorphous Al₄₂Ba₃₄B₂₄ oxynitride with 11% N", "nominal_atomic_percent": {"Al": 18.58, "B": 10.62, "Ba": 15.04, "N": 6.13, "O": 49.63}, "how_its_cells_were_made": "The learned potential PET-MAD-S 1.6 cooled 6 melts of about 100 atoms (starting temperature 3700 to 4400 K) at 100 to 120 K/ps, with its pressure corrected to DFT's, to 45% of their starting temperature, and then to 300 K in a few ps. VASP, in r²SCAN+rVV10 without spin, then relaxed each glass's atoms and volume at 0 K. Springs kept the hot anions from pairing. So fast a quench leaves more disorder than a real glass has, and the composition may really crystallise or unmix.", "caution": "Some of these results are doubtful; see the notes after them.", "cell": "Number 1 of 6. One cell's values scatter about the glass's.", "atoms_in_the_cell": {"Al": 19, "B": 11, "Ba": 15, "N": 6, "O": 51}, "structure": {"method": "A learned potential's quench, last relaxed in r²SCAN+rVV10 by our DFT code.", "cubic_cell_side_angstrom": 11.456, "positions_angstrom": {"Al": [[2.19, 5.1, 10.34], [7.52, 8.44, 4.52], [5.9, 11.05, 11.27], [2.72, 6.12, 7.75], [10.47, 8.58, 4.61], [7.51, 0.32, 5.39], [5.41, 8.86, 2.06], [2.57, 7.59, 1.22], [4.8, 10.92, 4.48], [5.83, 11.1, 7.88], [0.24, 10.46, 7.86], [6.46, 4.16, 6.95], [10.44, 0.31, 5.62], [0.18, 7.56, 7.22], [3.34, 3.51, 6.27], [6.77, 8.07, 10.96], [5.12, 6.29, 8.64], [7.75, 1.97, 11.03], [2.84, 0.45, 6.54]], "B": [[6.26, 4.39, 4.21], [7.32, 6.88, 2.11], [1.31, 2.57, 10.86], [0.14, 7.26, 2.54], [0.48, 0.31, 10.4], [11.12, 5.79, 9.0], [7.67, 1.86, 7.93], [4.09, 3.5, 3.4], [10.57, 1.93, 0.07], [5.74, 8.88, 6.26], [0.16, 2.15, 4.1]], "Ba": [[5.97, 1.67, 2.21], [4.34, 2.16, 9.47], [9.44, 5.23, 4.53], [9.1, 5.04, 0.48], [1.96, 9.38, 4.53], [9.67, 11.44, 2.38], [8.89, 10.82, 9.37], [8.27, 7.35, 7.92], [1.27, 4.18, 2.19], [3.38, 9.27, 9.31], [2.53, 0.3, 1.63], [11.07, 8.47, 11.0], [0.18, 3.23, 7.09], [4.53, 6.58, 4.6], [5.15, 5.2, 0.61]], "N": [[6.8, 8.01, 2.93], [5.41, 4.11, 3.2], [7.09, 6.78, 0.7], [10.8, 0.5, 11.23], [6.85, 4.81, 5.3], [0.1, 2.95, 11.44]], "O": [[0.28, 7.72, 5.5], [10.31, 6.28, 9.95], [7.96, 5.8, 2.71], [6.46, 7.8, 5.84], [4.22, 6.91, 7.26], [10.79, 6.02, 7.63], [10.94, 6.17, 2.09], [0.26, 1.56, 2.86], [2.47, 2.12, 6.93], [1.55, 1.26, 10.33], [2.42, 3.41, 10.79], [4.22, 0.15, 7.61], [7.41, 0.38, 0.32], [7.25, 0.63, 7.26], [7.93, 1.79, 9.27], [6.12, 9.46, 7.44], [10.95, 8.45, 2.88], [3.57, 5.46, 9.27], [1.73, 10.57, 6.98], [4.88, 3.46, 7.09], [10.52, 0.21, 7.37], [3.37, 3.8, 4.53], [8.23, 8.63, 10.16], [0.3, 1.38, 5.24], [3.58, 2.75, 2.39], [4.53, 0.57, 0.23], [6.02, 11.09, 9.56], [3.22, 0.14, 4.84], [2.35, 6.09, 0.28], [9.0, 1.04, 4.9], [9.26, 2.31, 0.43], [2.28, 4.85, 6.69], [4.74, 9.39, 5.45], [5.97, 0.74, 4.71], [0.83, 5.1, 9.24], [4.73, 10.35, 2.81], [1.69, 7.49, 8.1], [5.85, 9.39, 0.39], [10.79, 8.93, 7.94], [4.14, 7.63, 1.99], [1.54, 7.27, 2.66], [5.52, 7.5, 9.82], [7.77, 2.98, 7.22], [7.65, 10.12, 4.92], [11.38, 3.49, 4.29], [6.53, 5.37, 8.23], [6.55, 3.14, 11.42], [2.07, 9.0, 0.32], [10.76, 10.28, 4.76], [9.04, 7.74, 5.05], [0.62, 10.65, 9.6]]}}, "density": {"method": "The volume that VASP's r²SCAN+rVV10 gave after the learned potential's quench.", "known_error": "It was 4% from the measured density (root mean square) in 45 oxide glasses and dense films.", "g_per_cm3": 3.97}, "thermal_conductivity": {"method": "Calculated by the harmonic theory of Allen and Feldman, in r²SCAN+rVV10 without spin, by our plane-wave PAW DFT code. That relaxed the cell's atoms again at its volume, to 0.003 eV/Å, and found its force constants by perturbation theory, at 500 eV and Γ. They were interpolated to 4×4×4 wavevectors, with the long-ranged forces of the Born charges. A mode's diffusivity sums its couplings to the others by the heat flux, and we gave that sum's delta function a Gaussian's standard deviation of 1.2 meV, which is four spacings of the lower half of the modes. The modes have Bose–Einstein statistics, and the structure is frozen at every temperature. Anharmonicity, the long free paths of sound waves, any electrons' heat and a film's interfaces are left out.", "known_error": "It usually reads low, and it failed its check on films. For about 55 bulk oxide glasses at room temperature, it gave a median 0.8 of the measured value, and 0.65 to 1.1 for eight in ten. About a quarter of those were measured as diffusivities, which we multiplied by our own heat capacities. For 19 oxide and nitride films the median was 0.8 too, but that range was 0.5 to 1.6, and it predicted the changes between one laboratory's films no better than assuming none. In–Zn and In–Ga–Zn oxides read 0.45 to 0.75, and no oxide of Hf or Zr could be checked. Other temperatures are nearly unchecked, and the cold values can be much lower still, as Si₃N₄'s was at 100 K.", "at_300_k_w_per_m_k": 0.56, "along_x_y_and_z_at_300_k_w_per_m_k": [0.538, 0.554, 0.589], "by_temperature_w_per_m_k": {"100 K": 0.325, "150 K": 0.423, "200 K": 0.486, "250 K": 0.53, "300 K": 0.56, "400 K": 0.6, "500 K": 0.622, "600 K": 0.636}}, "dielectric_response": {"method": "Perturbation theory in r²SCAN+rVV10 by our DFT code, on a shifted 2×2×2 mesh, with the ions' part from the harmonic modes at Γ. One soft mode can dominate that part in a cell.", "known_error": "These weren't themselves checked against measurements. In 356 oxide cells both constants were a median 2% above those of a method in VASP, whose static constant erred by about 25% against measured oxides. That one was 1.6 to 1.8 times too high for five of nine films with much La or Zr, and only 0.4 to 0.6 of the four highest measured constants, those of Nb₂O₅, SrTa₂O₆, LaLuO₃ and a bismuth borate.", "electronic_dielectric_constant": 2.99, "static_dielectric_constant": 13.6, "mean_born_charges_e": {"Al": 2.56, "B": 1.92, "Ba": 2.63, "N": -2.1, "O": -1.89}}, "notes_on_the_results": {"caution": ["In this cell, as last relaxed in r²SCAN+rVV10 by our DFT code, boron has only two neighbours within 2 Å at 1 of 11 sites. The learned potential's fast quench often leaves such atoms, which a real glass needn't have. In r²SCAN+rVV10, cells with them typically have a harmonic mode at 1,800 to 2,100 cm⁻¹, which cells without them lack."]}, "run_times": ["r²SCAN+rVV10 relaxation, perturbation theory with a field and Allen–Feldman sums in our DFT code (102 atoms): 470 s on 16 vCPUs (AMD EPYC)."]}